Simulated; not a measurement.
{"subject": "Diffusion of one H adatom on V(110)", "series": ["Adatoms on V(110), in which the adatom changes", "H adatoms on metals' bcc (110) faces, in which the substrate's metal changes"], "substrate": "The cell has V₆₄ and one adatom, in 10.25 × 10.25 Å at 109°, and is 21.7 Å high. It was cut from the bcc crystal (a = 2.959 Å in PBEsol), with close-packed rows along x, and its lowest 32 atoms are held. The clean slab was relaxed in each semilocal method, also from one random shake, which found nothing lower by over 0.02 eV. No other reconstruction was tried, whatever the real face does.", "method": {"PBEsol": "Plane-wave PAW in the DFT code, with a cutoff of 510 eV (the middle of a smooth one), 3 × 3 k-points centred on Γ, Gaussian smearing of 0.15 eV extrapolated to zero, and a dipole correction. Sites and saddles were run without spin, unless a test of each found a lower magnetic state. Each site and saddle is converged to 0.03 eV/Å on DFT's own forces, and each saddle's DFT curvature along its path is negative or nearly zero, unless a doubt says otherwise. Forces had an SCF tolerance of 1e-6 eV an atom, which is looser than the default. Each energy had the default, and the program's search for lower electronic states. In a magnetic slab that search keeps the order of the slab's moments.", "r²SCAN+rVV10": "Converged in the same way at its own lattice constant (+0.6%), with a cutoff of 510 eV. Its points began at PBEsol's, and it had no search of its own for other sites or paths.", "RPBE": "Converged in the same way at its own lattice constant (+2.1%), with a cutoff of 510 eV. Its points began at PBEsol's, and it had no search of its own for other sites or paths.", "search": "The learned potential PET-OMat-S v1.0.0 and then PET-MAD-S v1.6.0, corrected to this case's 12 PBEsol points, proposed the structures. From 6 unlike places it found 1 site and traced 2 paths between sites. Exchange with the surface's atoms isn't covered. Every energy here is DFT's, but which sites a saddle joins, and the stability of each point in other directions, rest on that corrected potential.", "left_out": "The energies have no zero-point or thermal part, and no spin–orbit coupling. The cell is neutral, and the surface has no defects but those named."}, "known_errors": ["Against 87 measured barriers on flat faces, mostly of metals, r²SCAN+rVV10's median error is 26% (0.08 eV), more often too high than too low, which misses our mark of 20%. Between cases that share an adatom or a substrate and differ by over 0.1 eV, it has the right order in 169 of 186 pairs, with a mean error of 47% of the mean difference. The measurements have errors too, and those of different laboratories sometimes differ severalfold. On the 67 that all three have, the median errors are 25% in r²SCAN+rVV10, 26% in PBEsol and 19% in RPBE.", "Against 26 measured adsorption energies of metal atoms, nearly all on metals, r²SCAN+rVV10's median error is 26% (0.53 eV; always guessing the measured median gives 15%), and it binds too strongly in 21. That misses our mark of 10%.", "A harder search from other starts, begun on another potential, was made for 24 random cases of this sort. It changed none of 31 barriers by over 0.03 eV, and 2 more had a value in only one of the searches. Rearranged structures are only met by chance, and it met one over 0.1 eV below the usual search's lowest in 1 of those cases. In one its lowest site was 1.6 eV (20%) higher.", "In 15 random cases on flat metals, two more layers with a finer k-mesh and more vacuum changed barriers by a mean of 0.01 eV (2% of their mean size) and at most 0.03 eV, and adsorption energies by a mean of 0.04 eV (1% or less of their mean size) and at most 0.14 eV. In 1 case the larger cell gave no barrier. In one more the two cells' lowest sites were unlike structures, 2.8 eV apart.", "In 11 random cases on flat metals, a wider cell changed barriers by a mean of 0.01 eV (3% of their mean size) and at most 0.07 eV, and adsorption energies by a mean of 0.04 eV (1% of their mean size) and at most 0.11 eV. In one more the two cells' lowest sites were unlike structures, 1.1 eV apart."], "meanings": "An adsorption energy is from the clean slab and the free atom, and is negative where the atom binds. A barrier for hopping is the highest saddle on the lowest route that was found from the adatom's lowest site to a copy of it, less that site's energy. A structure counts as rearranged, and not as a site, if an atom of the slab has left its place, or if the adatom lies over 2 Å below where it would touch the slab from above (by covalent radii).", "doubts": ["Some of these results are doubtful; see the notes after them."], "energies_eV": {"barrier for hopping, in the easiest direction": {"PBEsol": 0.29, "r²SCAN+rVV10": 0.248, "RPBE": 0.266}, "adsorption energy": {"PBEsol": -3.447, "r²SCAN+rVV10": -3.377, "RPBE": -3.187}}, "agreement_between_methods": ["The barrier for hopping spans 0.042 eV among these 3 methods, or 16% of their mean size.", "The adsorption energy spans 0.260 eV among these 3 methods, or 8% of their mean size.", "They agree on the sign of each energy that more than one of them gives."], "rates_per_second": {"about": "At 25, 100, 250 and 400 °C, for crossing one copy of that saddle from the site that its barrier counts from, by transition-state theory with no tunnelling or recrossing. Every method takes PBEsol's prefactors, which treat the adatom alone, on a held slab, as a quantum harmonic oscillator. The prefactors haven't been checked against measurements, and an error of 0.1 eV in a barrier changes a rate 49-fold at 25 °C and 5.6-fold at 400 °C.", "hopping, in the easiest direction": {"prefactor": "2.0e13, 1.9e13, 1.9e13, 1.9e13 (from vibrations of 27.1, 32.1 and 32.5 THz at the site, and 36.6 and 40.5 THz across the saddle)", "PBEsol": "2.5e8, 2.3e9, 3.0e10, 1.3e11", "r²SCAN+rVV10": "1.3e9, 8.5e9, 7.6e10, 2.6e11", "RPBE": "6.3e8, 4.8e9, 5.1e10, 1.9e11", "fastest_over_slowest": "5.1, 3.7, 2.5, 2.1"}}, "routes_in_PBEsol": {"barrier for hopping, in the easiest direction": "Routes of this height span the whole plane. On the corrected potential one of them has 2 moves, of 1.7 and 1.2 Å, and advances by (0.9, -2.4) Å."}, "sites_and_saddles_in_PBEsol": {"lowest site": {"place": "a threefold site", "nearest_neighbours_A": "2 V at 1.88, 1 V at 1.89", "height_over_the_clean_slab's_outermost_atom_A": 1.1, "most_displaced_atom_of_the_slab": "V, by 0.07 Å", "adatom's_Bader_charge_e": -0.55, "adatom's_Hirshfeld_moment_muB": 0.0, "change_in_the_work_function_eV": -0.02, "atoms_around_the_adatom_A": "H 0.00 0.00 0.00; V 1.32 0.83 -1.05; V -0.35 -1.52 -1.05; V -1.26 0.89 -1.10; V 2.25 -1.59 -1.11; V 0.49 -0.34 -3.05; V -2.95 -1.55 -1.10; V 0.48 3.30 -1.10; V -2.08 -0.34 -3.06; V -0.38 2.08 -3.06; V -2.10 3.31 -1.09; V -3.82 0.88 -1.09; V 0.46 -3.97 -1.10; V 3.89 0.89 -1.10"}, "saddle of the hop": {"energy_over_the_lowest_site_eV": 0.29, "place": "a short bridge", "nearest_neighbours_A": "2 V at 1.80", "height_over_the_clean_slab's_outermost_atom_A": 1.24, "most_displaced_atom_of_the_slab": "V, by 0.07 Å", "adatom's_Bader_charge_e": -0.53, "adatom's_Hirshfeld_moment_muB": 0.0, "change_in_the_work_function_eV": -0.01, "adatom's_rough_share_of_the_motion_along_the_path": 0.93, "atoms_around_the_adatom_A": "H 0.00 0.00 0.00; V -0.47 1.22 -1.24; V 0.47 -1.22 -1.24; V 2.14 1.16 -1.19; V -2.14 -1.16 -1.19; V -1.29 0.01 -3.19; V 1.29 0.00 -3.19; V 3.04 -1.25 -1.25; V -3.04 1.25 -1.25; V -1.27 -3.62 -1.26; V 1.27 3.62 -1.26; V -0.42 -2.42 -3.22; V 0.42 2.42 -3.23; V 1.29 -3.66 -1.24; V -1.29 3.66 -1.24"}}, "clean_surface": {"work_function_eV": {"PBEsol": 4.88, "r²SCAN+rVV10": 4.93, "RPBE": 4.61}, "top_layer's_d_band_centre_from_the_Fermi_level_eV": {"PBEsol": {"V": 0.76}}, "largest_Hirshfeld_moment_of_an_atom_muB": {"PBEsol": 0.0, "r²SCAN+rVV10": 1.69, "RPBE": 0.61}}, "free_atom": {"moment_muB": {"PBEsol": 1.0, "r²SCAN+rVV10": 1.0, "RPBE": 1.0}}, "notes_on_the_results": {"doubts": ["The clean slab is magnetic in r²SCAN+rVV10 (up to 1.69 μB on an atom) and RPBE (up to 0.61 μB on an atom), but not in PBEsol. That magnetism may be an error of the functional, which its values then carry."]}, "run_times": ["r²SCAN+rVV10 relaxation of a bulk metal in the DFT code (1 atoms): 10 s on 8 vCPUs (AMD EPYC).", "r²SCAN+rVV10 relaxation of a clean slab (64 atoms): 3,314 s on 16 vCPUs (AMD EPYC).", "PBEsol relaxation of a bulk metal in the DFT code (1 atoms): 11 s on 8 vCPUs (AMD EPYC).", "PBEsol relaxation of a clean slab, 2 runs (64 atoms): 143 to 254 s each on 16 vCPUs (AMD EPYC).", "search for sites and paths on the learned potential PET-OMat-S v1.0.0 (65 atoms): 38 s on 8 vCPUs (Intel Xeon).", "PBEsol single points that steer the search in the DFT code, 3 runs (65 atoms): 11 to 17 s each on one H100.", "search for sites and paths on the learned potential PET-MAD-S v1.6.0, corrected to the DFT points so far, 4 runs (65 atoms): 56 to 183 s each on 8 vCPUs (AMD EPYC, Intel Xeon).", "PBEsol points that settle a minimum, and its search for lower states, in the DFT code (65 atoms): 59 s on one H100.", "PBEsol points that settle a saddle, and its search for lower states, in the DFT code (65 atoms): 45 s on one H100.", "PBEsol single point of a clean slab, with the search for lower states, in the DFT code (64 atoms): 29 s on one H100.", "PBEsol states of a free atom in the DFT code (1 atoms): 8 s on 8 vCPUs (AMD EPYC).", "PBEsol single points for the adatom's vibrations in the DFT code, 2 runs (65 atoms): 21 to 22 s each on one H100.", "r²SCAN+rVV10 single point of a clean slab, with the search for lower states, in the DFT code (64 atoms): 36 s on one H100.", "r²SCAN+rVV10 states of a free atom in the DFT code (1 atoms): 43 s on 8 vCPUs (AMD EPYC).", "r²SCAN+rVV10 points that settle a minimum, and its search for lower states, in the DFT code (65 atoms): 42 s on one H100.", "r²SCAN+rVV10 points that settle a saddle, and its search for lower states, in the DFT code (65 atoms): 55 s on one H100.", "RPBE relaxation of a bulk metal in the DFT code (1 atoms): 10 s on 8 vCPUs (AMD EPYC).", "RPBE relaxation of a clean slab, 2 runs (64 atoms): 353 to 383 s each on 16 vCPUs (AMD EPYC).", "RPBE single point of a clean slab, with the search for lower states, in the DFT code (64 atoms): 26 s on one H100.", "RPBE states of a free atom in the DFT code (1 atoms): 10 s on 8 vCPUs (AMD EPYC).", "RPBE points that settle a minimum, and its search for lower states, in the DFT code (65 atoms): 59 s on one H100.", "RPBE points that settle a saddle, and its search for lower states, in the DFT code (65 atoms): 60 s on one H100."]}